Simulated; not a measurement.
{"formula": "Cs3(AsF6)F", "space_group": "P4/mbm", "property": "effective masses", "method": {"name": "r²SCAN without spin–orbit coupling or phonons, as the bare bands' conductivity masses, averaged over each edge's carriers at 300 K", "program": "The DFT code and BoltzTraP2 26.3.1"}, "notes": ["A carrier's mass is the harmonic mean over directions.", "The distance to the next band is the least at one k-point, among the states within 0.1 eV of the edge.", "The moments are held in their order, which a real crystal may have lost at 300 K. Another order, even of nearly the same energy, can halve or double a heavy mass.", "Values are capped at 50 mₑ. A heavier mass is only rough, and the interpolation's noise can make it far too light.", "The remaining notes are on the crystal's structure and ground state.", "r²SCAN can choose the wrong magnetic order, or give one to a crystal that really has none."], "caution": "Some of these results are doubtful; see the notes after them.", "values": {"electron_mass_mₑ": 29, "electron_masses_by_direction_mₑ": {"in the ab plane": "over 50", "along c": 13}, "electron_density_of_states_mass_mₑ": 13, "effective_density_of_conduction_states_at_300_K_per_cm3": 1.1e+21, "conduction_bottom_at": "Γ", "distance_to_the_next_conduction_band_of_its_spin_eV": 4.03, "hole_mass_mₑ": 34, "hole_masses_by_direction_mₑ": {"in the ab plane": "over 50", "along c": 19}, "hole_density_of_states_mass_mₑ": 18, "effective_density_of_valence_states_at_300_K_per_cm3": 1.9e+21, "valence_top_at": "A", "distance_to_the_next_valence_band_of_its_spin_eV": 2.0}, "structure": {"cell": {"a": 8.441, "c": 6.333}, "sites": [["Cs", "2a", 0, 0, 0], ["Cs", "4h", 0.1911, 0.6911, 0.5], ["As", "2d", 0, 0.5, 0], ["F", "2b", 0, 0, 0.5], ["F", "4g", 0.1585, 0.6585, 0], ["F", "8k", 0.3889, 0.8889, 0.2141]], "relaxed_in": "r²SCAN", "starting_structure": "a calculated one from the Alexandria database"}, "ground_state": {"method": "r²SCAN", "program": "dft", "energy_above_hull_meV_per_atom": 67, "magnetic_order": "antiferromagnetic"}, "notes_on_the_results": {"notes": ["Electrons, whose edge lies at Γ: 74 mₑ in the ab plane and 13.4 along c, with a harmonic mean of 29.5. Their density-of-states mass, with all bands and valleys, is 12.5 mₑ. At the edge's own wavevector, the next band of its spin lies 4.03 eV higher. Among the states within 0.1 eV of the edge, that vertical distance is no smaller.", "Holes, whose edge lies at A: 55 mₑ in the ab plane and 19.2 along c, with a harmonic mean of 34.0. Their density-of-states mass, with all bands and valleys, is 17.6 mₑ. At the edge's own wavevector, the next band of its spin lies 2.13 eV lower. Among the states within 0.1 eV of the edge, that vertical distance falls to about 2.00 eV.", "The gap of these bands, 0.89 eV, is well under HSE06's, 1.83, so their edges may be other states than the real ones, or have other shapes.", "The remaining notes are on the crystal's structure and ground state.", "Where a spin is spread over several atoms, as here, the gap in r²SCAN was typically about half of HSE06's in our tests."], "on_the_method": {"known_error": "We have no test on magnets or on bands as narrow as its electrons' and holes', whose masses depend strongly on the functional, and whose real carriers often hop as small polarons."}}, "run_times": {"this_property": ["r²SCAN single point with band energies, 4 runs (22 atoms, 96 k-points, spin-polarised): from 20 s (bands at 36 k-points) to 99 s (bands at 320 k-points) on 16 vCPUs, summing to 3.4 min.", "BoltzTraP2, band interpolation and Boltzmann transport (22 atoms, 4 bands, 36 irreducible k-points): 2 s on 4 vCPUs (Intel Xeon).", "Together these used 54 vCPU-minutes."]}}